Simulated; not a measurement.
{"material": "amorphous SiO₂/largely crystalline HfO₂ with an oxide layer of 50% Ca and 50% Y", "family": "dipole layers between amorphous silica and largely crystalline hafnia", "design": {"dopant": "Ca", "codopant": "Y", "share": 50}, "added_cations_1e14_per_cm2": {"Ca": 3.63, "Y": 3.63}, "method": "Learned potentials made this structure. NEP89 quenched the two films, and PET-MAD relaxed them, and then, with every mass set to 25 u, melted the middle of the stack at 5000 K, held it at 3200 K for 4.5 ps, cooled it to 1400 K in 9 ps and then to 100 K, and relaxed it. r²SCAN at 500 eV (PAW, Γ point, dipole correction) then relaxed it for up to 12 steps, towards 0.12 eV/Å. Atoms tagged 0 stayed where the potentials put them, and those tagged 2 moved as one body. The undoped stacks' and crystalline oxides' values were calculated beforehand in the DFT code, with the same PAW files. A threshold shift is the vacuum step of a blank, which is the same stack with a layer of HfO₂, less this stack's.", "check_against_measurements": "This method missed its check: for six elements, differences between mean shifts were 0.32 V off, where 0.25 was allowed and predicting no change gives 0.44. That supports a large change's direction, and not its size. The other quantities are unchecked. No measured shift was compared for Ca. Measured with Y alone, in other stacks: −0.14 V for 0.1 nm of its oxide, and −0.22 V for 0.7 nm (Zheng et al., IEEE Transactions on Electron Devices, 2022).", "limits": "There is no silicon channel, gate metal or fixed charge, and the layer was put at the interface by hand. The potentials have no explicit long-range electrostatics. PET-MAD's energies favour large dipoles more than r²SCAN's do, so it probably exaggerates differences between layers. The slab's free faces can set its gap. The melt's height is fixed by an assumed volume for each oxide, which the added thickness mostly repeats.", "note": "This is one small glass. Its step scatters from glass to glass by 0.6 to 1.2 V, depending on the layer, so only the mean of many is a prediction. A state's shares are as the DFT code divides it among the atoms, and another division would give other shares.", "zero_of_the_shifts": "The blank only adds HfO₂ to HfO₂, which should shift nothing, yet its vacuum step lies 0.26 ± 0.05 V from that of the stack with no layer, for an unknown cause. So the zero of these shifts is unsure by about that much, and those from the blank were mostly more negative than the measured ones.", "threshold_shift_of_all_cells_V": {"mean": -0.735, "standard_error": 0.08, "cells": 128, "mean_from_the_stack_with_no_layer": -0.47}, "r2SCAN": {"vacuum_step_hafnia_less_silica_eV": -0.655, "slab_gap_eV": 4.448, "highest_filled_state_shares": {"Si": 0.0, "O": 0.95, "Hf": 0.05, "Y": 0.0, "Ca": 0.0}, "lowest_empty_state_shares": {"Si": 0.08, "O": 0.63, "Hf": 0.18, "Y": 0.06, "Ca": 0.05}, "threshold_shift_V": -0.888, "largest_force_left_eV_per_angstrom": 0.083, "dopants": {"Ca": {"effective_coordination_number": 5.07, "oxygen_bond_angstrom": 2.343, "share_of_its_oxygens_on_Si": 0.55, "share_of_its_oxygens_on_Hf": 0.68}, "Y": {"effective_coordination_number": 5.21, "oxygen_bond_angstrom": 2.226, "share_of_its_oxygens_on_Si": 0.33, "share_of_its_oxygens_on_Hf": 0.76}}, "Si_O_Si_bridges": 40, "oxygens_on_one_Si": 16, "O_O_bonds": 0}, "structure_from_the_learned_potentials": {"cell_angstrom": [10.5, 10.5, 29.0], "elements": "Si O Si Si Si O O O O Si O O Si O O O O O Si O O Si O O Si Si O Si O Si O O O O Si O O Si O Si O O O Si Si O Si Si Si O Si O O O Si O O O O O O O O Si O O O O O Si O O Hf O Hf O O O O O O Hf O O O Hf Hf O Hf O O Hf Hf Hf O O Hf O Hf O O Hf Hf Hf O Hf O O O Hf O O Hf Hf Hf O O O O O O Hf O O Hf O O O O O O O O O O Hf O O Hf Hf O O O O O Y O Ca O O Y O O Y O O O Ca Y O Ca Ca", "tags": "000010011100010000011100110110011101101110000110110000111001101111001000221212122212212122222111211121122122221122122121122111222221111112111111111111111111111111", "positions_angstrom": [[8.664, 9.329, 6.311], [10.185, 8.838, 6.25], [7.684, 6.596, 6.164], [7.259, 2.282, 8.59], [6.575, 9.068, 11.109], [2.057, 10.131, 6.232], [5.978, 1.662, 7.796], [10.17, 7.551, 9.884], [8.256, 8.759, 16.468], [2.753, 2.34, 9.225], [9.453, 3.037, 5.317], [3.985, 9.291, 7.707], [4.941, 5.082, 6.337], [9.722, 10.142, 9.662], [10.035, 4.465, 7.566], [1.264, 8.725, 8.296], [8.048, 9.364, 7.831], [1.68, 3.224, 8.363], [7.469, 8.053, 8.63], [5.952, 5.13, 13.358], [3.578, 7.632, 9.991], [4.831, 4.946, 12.196], [6.226, 5.941, 5.821], [8.746, 0.332, 5.7], [5.279, 4.358, 9.251], [2.985, 7.339, 11.521], [8.416, 2.32, 7.474], [8.81, 0.501, 10.704], [4.193, 3.144, 9.423], [5.539, 1.998, 6.25], [4.389, 0.881, 5.98], [9.484, 5.996, 11.945], [9.4, 6.126, 15.476], [7.794, 1.478, 9.867], [3.386, 0.126, 7.021], [2.466, 1.812, 10.718], [0.478, 5.001, 9.975], [2.026, 5.938, 6.184], [7.665, 10.171, 11.561], [4.602, 9.101, 13.316], [6.764, 3.725, 9.095], [6.88, 1.986, 5.327], [7.811, 8.13, 5.562], [4.512, 8.522, 9.008], [0.859, 4.606, 8.48], [9.769, 1.147, 11.826], [3.734, 3.309, 16.39], [1.22, 8.806, 6.674], [0.079, 6.316, 10.887], [5.344, 5.152, 10.645], [9.922, 4.499, 5.937], [8.8, 5.603, 5.542], [1.813, 5.718, 7.785], [5.887, 7.891, 8.49], [8.347, 7.154, 16.231], [1.495, 6.806, 11.544], [5.285, 9.609, 10.193], [4.932, 5.23, 7.94], [3.539, 5.602, 5.719], [1.368, 9.435, 10.864], [2.178, 2.954, 16.714], [0.9, 5.006, 5.421], [3.263, 8.618, 12.529], [0.407, 8.981, 9.675], [7.526, 8.056, 10.258], [5.914, 8.514, 12.497], [4.967, 3.49, 6.026], [1.839, 7.519, 5.931], [9.76, 2.223, 15.96], [8.409, 1.913, 5.903], [7.998, 6.759, 7.778], [3.024, 1.074, 8.265], [6.175, 5.306, 22.157], [7.286, 3.556, 21.867], [4.57, 0.018, 19.601], [10.008, 0.053, 21.669], [5.942, 6.956, 18.074], [7.617, 1.807, 23.681], [10.273, 4.293, 17.688], [4.808, 1.803, 23.633], [10.007, 3.549, 21.665], [3.51, 0.053, 23.256], [5.524, 10.357, 17.657], [2.038, 0.052, 21.864], [7.288, 0.058, 21.867], [9.069, 4.121, 16.062], [0.923, 1.803, 22.146], [5.82, 5.223, 20.034], [0.925, 8.803, 22.149], [2.366, 8.804, 23.678], [2.366, 1.806, 23.672], [8.763, 3.553, 23.254], [0.925, 5.302, 22.147], [7.274, 5.196, 18.693], [0.212, 1.84, 19.938], [4.252, 2.343, 15.183], [6.176, 8.807, 22.155], [3.403, 5.091, 19.326], [10.008, 7.028, 19.486], [7.27, 4.15, 16.89], [4.759, 0.056, 21.673], [4.399, 6.905, 19.413], [9.908, 3.712, 19.584], [8.762, 0.055, 23.256], [7.619, 5.304, 23.683], [1.086, 1.276, 16.2], [10.06, 1.804, 23.625], [4.809, 5.304, 23.632], [2.037, 7.053, 21.865], [6.172, 1.806, 22.156], [4.726, 8.744, 14.912], [3.85, 4.859, 16.005], [3.511, 7.052, 23.257], [3.508, 3.553, 23.256], [9.941, 10.491, 19.483], [10.006, 7.052, 21.665], [4.809, 8.803, 23.628], [8.15, 0.307, 18.53], [2.366, 5.303, 23.678], [2.907, 0.112, 16.452], [3.216, 1.536, 19.62], [8.765, 7.053, 23.257], [7.619, 8.809, 23.682], [0.632, 7.23, 17.878], [4.181, 3.242, 19.691], [3.4, 7.188, 17.578], [4.758, 7.054, 21.672], [10.061, 5.301, 23.622], [4.758, 3.553, 21.673], [2.038, 3.555, 21.86], [10.061, 8.798, 23.625], [5.792, 1.808, 19.924], [0.719, 8.887, 19.975], [6.02, 8.939, 19.982], [8.078, 3.68, 14.318], [7.298, 8.951, 18.328], [0.725, 5.317, 20.026], [7.287, 7.057, 21.872], [4.743, 0.316, 15.659], [6.076, 3.091, 14.1], [6.99, 6.758, 15.44], [0.45, 0.048, 17.699], [6.536, 1.423, 15.557], [8.033, 3.246, 19.09], [8.754, 8.665, 19.622], [1.388, 0.585, 12.176], [3.785, 6.168, 12.325], [1.83, 5.365, 17.682], [6.704, 1.942, 12.777], [0.884, 0.776, 14.308], [4.924, 6.74, 16.033], [8.71, 5.478, 19.987], [8.43, 6.722, 17.846], [6.874, 1.919, 17.783], [3.476, 8.83, 19.574], [4.724, 3.002, 17.693], [4.476, 0.216, 13.442], [8.748, 1.429, 13.966], [1.973, 8.879, 17.979], [4.425, 3.42, 12.54], [4.968, 1.558, 11.44], [8.04, 5.905, 13.465]]}, "structure_after_r2SCAN": {"cell_angstrom": [10.5, 10.5, 29.0], "elements": "Si O Si Si Si O O O O Si O O Si O O O O O Si O O Si O O Si Si O Si O Si O O O O Si O O Si O Si O O O Si Si O Si Si Si O Si O O O Si O O O O O O O O Si O O O O O Si O O Hf O Hf O O O O O O Hf O O O Hf Hf O Hf O O Hf Hf Hf O O Hf O Hf O O Hf Hf Hf O Hf O O O Hf O O Hf Hf Hf O O O O O O Hf O O Hf O O O O O O O O O O Hf O O Hf Hf O O O O O Y O Ca O O Y O O Y O O O Ca Y O Ca Ca", "tags": "000010011100010000011100110110011101101110000110110000111001101111001000221212122212212122222111211121122122221122122121122111222221111112111111111111111111111111", "positions_angstrom": [[8.664, 9.329, 6.311], [10.185, 8.838, 6.25], [7.684, 6.596, 6.164], [7.259, 2.282, 8.59], [6.577, 9.104, 11.071], [2.057, 10.131, 6.232], [5.978, 1.662, 7.796], [10.134, 7.547, 9.821], [8.302, 9.097, 16.17], [2.771, 2.359, 9.202], [9.453, 3.037, 5.317], [3.985, 9.291, 7.707], [4.941, 5.082, 6.337], [9.708, 10.134, 9.614], [10.035, 4.465, 7.566], [1.264, 8.725, 8.296], [8.048, 9.364, 7.831], [1.68, 3.224, 8.363], [7.469, 8.053, 8.63], [5.866, 5.32, 13.293], [3.537, 7.667, 9.963], [4.788, 5.057, 12.116], [6.226, 5.941, 5.821], [8.746, 0.332, 5.7], [5.292, 4.383, 9.25], [2.904, 7.41, 11.479], [8.416, 2.32, 7.474], [8.823, 0.504, 10.664], [4.206, 3.169, 9.395], [5.539, 1.998, 6.25], [4.389, 0.881, 5.98], [9.44, 5.954, 11.847], [9.398, 6.456, 15.152], [7.782, 1.452, 9.839], [3.386, 0.126, 7.021], [2.499, 1.845, 10.692], [0.517, 5.004, 9.974], [2.026, 5.938, 6.184], [7.69, 10.173, 11.536], [4.568, 9.24, 13.196], [6.767, 3.721, 9.112], [6.88, 1.986, 5.327], [7.811, 8.13, 5.562], [4.512, 8.522, 9.008], [0.859, 4.606, 8.48], [9.805, 1.176, 11.735], [3.731, 3.586, 16.116], [1.22, 8.806, 6.674], [0.051, 6.323, 10.836], [5.348, 5.27, 10.582], [9.922, 4.499, 5.937], [8.8, 5.603, 5.542], [1.813, 5.718, 7.785], [5.887, 7.891, 8.49], [8.374, 7.495, 15.931], [1.416, 6.88, 11.53], [5.293, 9.636, 10.149], [4.932, 5.23, 7.94], [3.539, 5.602, 5.719], [1.356, 9.425, 10.832], [2.192, 3.244, 16.501], [0.9, 5.006, 5.421], [3.221, 8.676, 12.489], [0.387, 8.977, 9.653], [7.517, 8.051, 10.259], [5.877, 8.566, 12.44], [4.967, 3.49, 6.026], [1.839, 7.519, 5.931], [9.82, 2.57, 15.69], [8.409, 1.913, 5.903], [7.998, 6.759, 7.778], [3.024, 1.074, 8.265], [6.146, 5.646, 21.837], [7.258, 3.896, 21.547], [4.529, 0.369, 19.303], [9.979, 0.394, 21.349], [5.961, 7.286, 17.786], [7.588, 2.147, 23.361], [10.274, 4.63, 17.382], [4.78, 2.144, 23.313], [9.978, 3.889, 21.345], [3.482, 0.393, 22.936], [5.531, 10.68, 17.388], [2.01, 0.393, 21.544], [7.26, 0.398, 21.547], [9.087, 4.458, 15.756], [0.894, 2.143, 21.826], [5.802, 5.539, 19.707], [0.896, 9.143, 21.828], [2.338, 9.144, 23.358], [2.337, 2.146, 23.352], [8.734, 3.893, 22.934], [0.896, 5.642, 21.827], [7.282, 5.529, 18.39], [0.192, 2.166, 19.614], [4.245, 2.561, 14.957], [6.147, 9.148, 21.835], [3.392, 5.442, 19.027], [10.001, 7.353, 19.164], [7.285, 4.481, 16.578], [4.73, 0.396, 21.353], [4.402, 7.251, 19.107], [9.909, 4.041, 19.273], [8.733, 0.396, 22.936], [7.59, 5.644, 23.363], [1.087, 1.581, 16.005], [10.032, 2.144, 23.305], [4.78, 5.645, 23.311], [2.008, 7.393, 21.545], [6.144, 2.147, 21.836], [4.693, 8.983, 14.797], [3.797, 5.12, 15.677], [3.482, 7.392, 22.937], [3.48, 3.893, 22.936], [9.918, 10.804, 19.19], [9.977, 7.392, 21.345], [4.78, 9.143, 23.308], [8.151, 0.634, 18.22], [2.337, 5.643, 23.357], [2.924, 0.411, 16.258], [3.21, 1.906, 19.308], [8.736, 7.394, 22.936], [7.59, 9.15, 23.362], [0.622, 7.538, 17.547], [4.187, 3.608, 19.38], [3.416, 7.487, 17.275], [4.729, 7.394, 21.352], [10.032, 5.642, 23.302], [4.729, 3.894, 21.353], [2.009, 3.895, 21.54], [10.032, 9.139, 23.304], [5.785, 2.139, 19.619], [0.697, 9.199, 19.654], [6.0, 9.273, 19.667], [8.089, 3.921, 14.054], [7.285, 9.287, 18.025], [0.713, 5.652, 19.702], [7.258, 7.397, 21.552], [4.735, 0.562, 15.464], [6.133, 3.237, 13.901], [7.0, 7.121, 15.159], [0.433, 0.339, 17.424], [6.554, 1.678, 15.324], [8.042, 3.581, 18.788], [8.731, 8.983, 19.307], [1.427, 0.616, 12.113], [3.68, 6.207, 12.239], [1.837, 5.677, 17.365], [6.766, 2.077, 12.578], [0.889, 0.937, 14.171], [4.948, 6.944, 15.775], [8.697, 5.808, 19.688], [8.447, 7.035, 17.529], [6.874, 2.256, 17.534], [3.46, 9.167, 19.255], [4.76, 3.359, 17.397], [4.445, 0.353, 13.202], [8.81, 1.653, 13.812], [1.965, 9.17, 17.661], [4.473, 3.508, 12.393], [5.001, 1.628, 11.315], [7.907, 6.177, 13.238]]}, "run_times": ["melt and quench of 2 cells with the learned potential PET-MAD, 64 runs (162 atoms): 2,284 to 5,014 s each on 4 vCPUs (AMD EPYC, Intel Xeon).", "r²SCAN relaxation, 128 runs (162 atoms): 101 to 951 s each on 16 vCPUs (AMD EPYC, Intel Xeon).", "HSE06 single point, 4 runs (162 atoms): 421 to 576 s each on 16 vCPUs (AMD EPYC)."]}